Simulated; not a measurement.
{"formula": "CaPd3V4O12", "space_group": "Im-3", "property": "relaxed structure and formation energy", "method": {"name": "r²SCAN", "program": "dft", "known_error": "On oxides and halides in our tests, it missed measured formation enthalpies by 0.07 eV per atom and volumes by 1% on average. Its competing phases and elements may have used any of our builds. Put on one zero, their energies agreed within 0.13 meV per atom in nine of ten, but about one magnetic run in fifty ended in another state."}, "notes": ["A learned potential took the relaxation's first steps, and DFT finished it. No distortion of lower symmetry was looked for, except any that an order of spins or orbitals brings, so the crystal may be unstable against one.", "The hull is built from a list of measured and predicted phases of these elements, in the same method. Most of those were relaxed by a learned potential and then loosely by DFT, which in a few left the potential's cell as it was.", "In our tests the cohesive energies of 22 transition metals missed by 0.4 eV per atom on average, and a compound carries its elements' errors in proportion.", "The states at the Fermi level are averaged over about 0.1 eV.", "The measured crystal that matches it was made under high pressure, and may be only metastable at normal pressure.", "The formation energy is relative to fcc Ca, fcc Pd (ferromagnetic in r²SCAN, unlike the real metal; the moments lower that metal by about 10 meV per Pd atom), bcc V and O₂ molecules.", "Our list of phases has no other structure of this formula, so none was compared.", "Without a U, r²SCAN can turn an insulating oxide or halide with moments into a metal.", "r²SCAN can give a metal moments that are too large, or that the real one lacks, and can choose the wrong order."], "caution": "Some of these results are doubtful; see the notes after them.", "structure": {"cell": {"a": 7.389}, "sites": [["Ca", "2a", 0, 0, 0], ["Pd", "6b", 0, 0.5, 0.5], ["V", "8c", 0.25, 0.25, 0.25], ["O", "24g", 0, 0.1844, 0.2937]], "relaxed_in": "r²SCAN", "before_relaxation": {"source": "a measured one from the Crystallography Open Database", "space_group": "Im-3", "cell": {"a": 7.403}, "sites": [["Ca", "2a", 0, 0, 0], ["Pd", "6b", 0, 0.5, 0.5], ["V", "8c", 0.25, 0.25, 0.25], ["O", "24g", 0, 0.1856, 0.2947]]}}, "values": {"formation_energy_eV_per_atom": -2.048, "energy_above_hull_meV_per_atom": 145, "cohesive_energy_eV_per_atom": 5.41, "band_gap_eV": 0.0, "states_at_fermi_level_per_eV_per_atom": 0.36, "unenhanced_sommerfeld_coefficient_mJ_per_K2_per_mol_of_atoms": 0.86, "density_g_per_cm3": 6.22, "volume_Å3_per_atom": 10.09, "magnetic_order": "ferromagnetic", "kind_of_order_is_decided_in_this_method": true, "net_moment_μB_per_formula_unit": 4.0, "dimensions_of_bonding": 3, "is_polar": false, "nearest_neighbours_Å": {"V–O": 1.94, "Pd–O": 2.04, "Ca–O": 2.56}, "neighbours": {"Ca": "12 O at 2.56 Å [CaO₁₂ icosahedron]", "Pd": "8 O (4 at 2.04 and 4 at 2.79 Å) [PdO₄ square, angles 84 to 96°; 4 more O at 3.19 Å]", "V": "6 O at 1.94 Å [VO₆ octahedron]", "O": "2 V at 1.94 Å, 2 Pd at 2.04 and 2.79 Å and 1 Ca at 2.56 Å"}, "shortest_distances_of_other_pairs_Å": {"Ca–V": 3.2, "Pd–V": 3.2, "Ca–Pd": 3.69, "Pd–Pd": 3.69, "V–V": 3.69}, "lowest_mixture_of_other_formulas": [{"formula": "CaV2O6", "space_group": "C2/m", "share_of_atoms": 0.45, "formation_energy_eV_per_atom": -2.817, "structure_is_from": "the Materials Project"}, {"formula": "V2O5", "space_group": "P4/n", "share_of_atoms": 0.35, "formation_energy_eV_per_atom": -2.478, "structure_is_from": "our own calculations"}, {"formula": "PdO", "space_group": "P4_2/mmc", "share_of_atoms": 0.1, "formation_energy_eV_per_atom": -0.586, "structure_is_from": "the Materials Project"}, {"formula": "Pd", "share_of_atoms": 0.1}], "energy_above_that_mixture_meV_per_atom": 145}, "measured": ["Measured at 300 K: a = 7.403 Å (Shiro et al., Inorganic Chemistry, 2013; COD 4333754). That crystal was made under high pressure. The relaxed volume is 0.6% smaller. In the measured cell, the relaxed fractional coordinates put every atom within 0.02 Å of its measured place.", "Measured: volume 10.14 Å³/atom (300 K, diffraction)."], "notes_on_the_results": {"notes": ["Through its 12 O, Ca shares faces with 8 V, edges with 6 Pd, and corners with 12 Pd. Through its 8 O, Pd shares edges with 2 Ca, 4 Pd and 8 V, and corners with 4 Ca. Through its 6 O, V shares faces with 2 Ca, edges with 6 Pd, and corners with 6 V (V–O–V 145°).", "The V₂O₅ in the mixture lies 12 meV per atom below a measured form, which is in space group Pmmn (COD 2020756).", "The relaxed crystal is itself among the listed phases, one from the Materials Project, and the Materials Project or the COD lists a sample in its space group.", "The V ions lie on a symmetry axis and, by a rough count from the net moment, may have their d level partly filled, and no run started from a Jahn–Teller distortion that alternates from ion to ion. So r²SCAN could have missed a gap that needs such a distortion, or an order of the orbitals or charges."]}, "run_times": {"relaxation_and_ground_state": ["r²SCAN single point, 4 runs (20 atoms): from 11 s (6×6×6 k-mesh, light settings) to 19 s (6×6×6 k-mesh, spin-polarised, light settings) on 4 vCPUs (AMD EPYC), summing to 59 s.", "r²SCAN single point, 12 runs (spin-polarised): from 8 s (20 atoms, 256 k-points, light settings) to 3.4 min (80 atoms, 128 k-points) on 16 vCPUs, summing to 11 min.", "r²SCAN relaxation, 4 runs (spin-polarised): from 12 s (20 atoms, 6×6×6 k-mesh, 5 steps) to 2.0 min (80 atoms, 48 k-points, 5 steps) on 16 vCPUs (AMD EPYC), summing to 4.9 min.", "r²SCAN single point, 2 runs (spin-polarised, light settings): 28 s (40 atoms, 108 k-points) and 28 s (20 atoms, 6×6×6 k-mesh) on 16 vCPUs (AMD EPYC).", "r²SCAN single point with band energies, 2 runs (20 atoms, 8×8×8 k-mesh, spin-polarised): 17 s (bands at 14 k-points) and 18 s (bands at 90 k-points) on 16 vCPUs.", "Together these used 4.8 vCPU-hours."]}}